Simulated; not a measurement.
{"formula": "Pd8Si2Bi", "space_group": "C2/m", "property": "relaxed structure and formation energy", "method": {"name": "r²SCAN", "program": "our DFT code", "known_error": "On alloys and other crystals with few anions or none in our tests, it missed measured formation enthalpies by 0.05 eV per atom and volumes by 1.5% on average. Its competing phases and elements may have used any of our builds. Put on one zero, their energies agreed within 0.13 meV per atom in nine of ten, but about one magnetic run in fifty ended in another state."}, "notes": ["A learned potential took the relaxation's first steps, and DFT finished it. No distortion of lower symmetry was looked for, except any that an order of spins or orbitals brings, so the crystal may be unstable against one.", "The values with spin–orbit coupling rest on a further run, with no atom moved. All the others leave it out. In our tests on six compounds, our DFT code and VASP differed by 0.01 eV per atom on average in the coupling's effect on the formation energy.", "The hull is built from a list of measured and predicted phases of these elements, in the same method. Most of those were relaxed by a learned potential and then loosely by DFT, which in a few left the potential's cell as it was.", "In our tests the cohesive energies of 22 transition metals missed by 0.4 eV per atom on average, and a compound carries its elements' errors in proportion.", "Without spin–orbit coupling, which lowers free atoms of Tl, Pb, Bi and Po, the cohesive energy is too high.", "The states at the Fermi level are averaged over about 0.1 eV.", "A label such as Pd1 counts that element's sites, in the structure's order.", "The formation energy is relative to fcc Pd (ferromagnetic in r²SCAN, unlike the real metal; the moments lower that metal by about 10 meV per Pd atom), diamond Si and rhombohedral Bi.", "Our list of phases has no other structure of this formula, so none was compared."], "structure": {"cell": {"a": 15.117, "b": 3.837, "c": 6.382, "beta": 111.19}, "sites": [["Pd", "4i", 0.0969, 0, 0.4781], ["Pd", "4i", 0.1791, 0, 0.952], ["Pd", "4i", 0.2989, 0, 0.6829], ["Pd", "4i", 0.46, 0, 0.2647], ["Si", "4i", 0.3084, 0, 0.3093], ["Bi", "2a", 0, 0, 0]], "relaxed_in": "r²SCAN", "before_relaxation": {"source": "a calculated one from the Alexandria database", "space_group": "C2/m", "cell": {"a": 15.17, "b": 3.889, "c": 6.447, "beta": 111.63}, "sites": [["Pd", "4i", 0.0974, 0, 0.479], ["Pd", "4i", 0.1794, 0, 0.9523], ["Pd", "4i", 0.3014, 0, 0.6864], ["Pd", "4i", 0.4601, 0, 0.2646], ["Si", "4i", 0.3082, 0, 0.3116], ["Bi", "2a", 0, 0, 0]]}}, "values": {"formation_energy_eV_per_atom": -0.502, "energy_above_hull_meV_per_atom": 13, "cohesive_energy_eV_per_atom": 4.54, "band_gap_eV": 0.0, "states_at_fermi_level_per_eV_per_atom": 0.38, "unenhanced_sommerfeld_coefficient_mJ_per_K2_per_mol_of_atoms": 0.89, "density_g_per_cm3": 10.74, "volume_Å3_per_atom": 15.69, "magnetic_order": "none", "formation_energy_with_spin_orbit_eV_per_atom": -0.483, "band_gap_with_spin_orbit_eV": 0.0, "states_at_fermi_level_with_spin_orbit_per_eV_per_atom": 0.38, "dimensions_of_bonding": 3, "is_polar": false, "nearest_neighbours_Å": {"Pd–Si": 2.41, "Pd–Bi": 2.76}, "neighbours": {"Pd1": "2 Si at 2.48 Å (101° apart), 9 Pd at 2.79 to 3.04 Å and 1 Bi at 2.87 Å", "Pd2": "3 Si (1 at 2.41 and 2 at 2.59 Å), 8 Pd at 2.77 to 2.94 Å and 1 Bi at 2.83 Å [distorted cuboctahedron]", "Pd3": "3 Si (1 at 2.44 and 2 at 2.52 Å) and 8 Pd at 2.85 to 2.97 Å", "Pd4": "1 Si at 2.41 Å, 2 Bi at 2.76 Å and 7 Pd at 2.79 to 2.85 Å", "Si": "9 Pd at 2.41 to 2.59 Å", "Bi": "8 Pd (4 at 2.76, 2 at 2.83 and 2 at 2.87 Å) [distorted cube]"}, "shortest_distances_of_other_pairs_Å": {"Si–Si": 3.84, "Bi–Bi": 3.84}, "lowest_mixture_of_other_formulas": [{"formula": "Pd3Si", "space_group": "Pnma", "share_of_atoms": 0.727, "formation_energy_eV_per_atom": -0.608, "structure_is_from": "the Materials Project"}, {"formula": "Pd5Bi2", "space_group": "C2/m", "share_of_atoms": 0.212, "formation_energy_eV_per_atom": -0.256, "structure_is_from": "the Materials Project"}, {"formula": "PdBi", "space_group": "P6_3/mmc", "share_of_atoms": 0.061, "formation_energy_eV_per_atom": -0.298, "structure_is_from": "the Materials Project"}], "energy_above_that_mixture_meV_per_atom": 13}, "notes_on_the_results": {"notes": ["No lower state came from starting with parallel spins."]}, "run_times": {"relaxation_and_ground_state": ["The learned potential PET-MAD, first guess at the structure, which DFT may not use (11 atoms): 15 s on 4 vCPUs (AMD EPYC).", "Our DFT code, r²SCAN single point, 2 runs (11 atoms): 15 s (200 k-points, light settings) and 17 s (60 k-points, spin-polarised) on 4 vCPUs (AMD EPYC).", "Our DFT code, r²SCAN single point, 3 runs (11 atoms): from 9 s (200 k-points, spin-polarised, light settings) to 16 s (588 k-points) on 16 vCPUs (AMD EPYC), summing to 34 s.", "Our DFT code, r²SCAN relaxation (11 atoms, 240 k-points, 5 steps): 14 s on 16 vCPUs (AMD EPYC).", "Our DFT code, r²SCAN single point with band energies (11 atoms, 240 k-points, bands at 372 k-points): 17 s on 16 vCPUs (AMD EPYC).", "Our DFT code, r²SCAN single point with density of states (11 atoms, 135 k-points, 1,080-point k-mesh for the density of states): 10 s on 16 vCPUs (AMD EPYC).", "Our DFT code, r²SCAN+SOC single point with density of states (11 atoms, 135 k-points, 1,080-point k-mesh for the density of states): 53 s on 16 vCPUs (AMD EPYC).", "Together these used 37 vCPU-minutes."]}}